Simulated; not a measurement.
{"formula": "K6MgO4", "space_group": "P6_3mc", "property": "effective masses", "method": {"name": "r²SCAN without spin–orbit coupling or phonons, as the bare bands' conductivity masses, averaged over each edge's carriers at 300 K", "program": "The DFT code and BoltzTraP2 26.3.1", "known_error": "We have no test on bands as narrow as its holes', whose masses depend strongly on the functional, and whose real carriers often hop as small polarons, while in our tests the electrons' masses of 12 semiconductors were 8% off HSE06's."}, "notes": ["A carrier's mass is the harmonic mean over directions.", "The distance to the next band is the least at one k-point, among the states within 0.1 eV of the edge.", "The remaining notes are on the crystal's structure and ground state.", "The gap in r²SCAN is typically 20 to 30% too narrow, by our tests."], "structure": {"cell": {"a": 8.451, "c": 6.571}, "sites": [["K", "6c", 0.1444, 0.8556, 0], ["K", "6c", 0.4645, 0.5355, 0.322], ["Mg", "2b", "1/3", "2/3", 0.717], ["O", "2b", "1/3", "2/3", 0.0219], ["O", "6c", 0.2016, 0.7984, 0.6172]], "relaxed_in": "r²SCAN", "starting_structure": "a calculated one from the Materials Project"}, "values": {"electron_mass_mₑ": 0.6, "electron_density_of_states_mass_mₑ": 0.58, "effective_density_of_conduction_states_at_300_K_per_cm3": 1.1e+19, "conduction_bottom_at": "Γ", "distance_to_the_next_conduction_band_eV": 1.52, "hole_mass_mₑ": 4.1, "hole_masses_by_direction_mₑ": {"in the ab plane": 4.1, "along c": 4.1}, "hole_density_of_states_mass_mₑ": 3.7, "effective_density_of_valence_states_at_300_K_per_cm3": 1.8e+20, "valence_top_at": "Γ", "distance_to_the_next_valence_band_eV": 0.08}, "ground_state": {"method": "r²SCAN", "program": "dft", "energy_above_hull_meV_per_atom": 0, "magnetic_order": "none"}, "run_times": {"this_property": ["r²SCAN single point with band energies (22 atoms, 36 k-points, bands at 20 k-points): 30 s on 4 vCPUs (AMD EPYC).", "r²SCAN single point with band energies, 4 runs (22 atoms, 36 k-points): from 14 s (bands at 30 k-points) to 45 s (bands at 320 k-points) on 16 vCPUs (AMD EPYC), summing to 1.9 min.", "BoltzTraP2, band interpolation and Boltzmann transport (22 atoms, 13 bands, 89 irreducible k-points): 6 s on 4 vCPUs (AMD EPYC).", "Together these used 34 vCPU-minutes."]}}